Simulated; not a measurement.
{"material": "amorphous SiO₂/largely crystalline HfO₂ with an oxide layer of 50% Dy and 50% Ge", "family": "dipole layers between amorphous silica and largely crystalline hafnia", "design": {"dopant": "Ge", "codopant": "Dy", "share": 50}, "added_cations_1e14_per_cm2": {"Dy": 3.63, "Ge": 3.63}, "method": "Learned potentials made this structure. NEP89 quenched the two films, and PET-MAD relaxed them, and then, with every mass set to 25 u, melted the middle of the stack at 5000 K, held it at 3200 K for 4.5 ps, cooled it to 1400 K in 9 ps and then to 100 K, and relaxed it. r²SCAN in our DFT code at 500 eV (PAW, Γ point, dipole correction) then relaxed it for up to 12 steps, towards 0.12 eV/Å. Atoms tagged 0 stayed where the potentials put them, and those tagged 2 moved as one body. The undoped stacks' and crystalline oxides' values were calculated beforehand in our DFT code, with the same PAW files. A threshold shift is the vacuum step of a blank, which is the same stack with a layer of HfO₂, less this stack's. The learned potential is poor for open 4f shells, so it melted Y in place of Dy, and only the DFT relaxation tells the two apart. There Dy is trivalent, with its 4f electrons held in the core, so their levels are left out of the gap.", "check_against_measurements": "This method missed its check: for six elements, differences between mean shifts were 0.32 V off, where 0.25 was allowed and predicting no change gives 0.44. That supports a large change's direction, and not its size. The other quantities are unchecked. Measured with Dy alone, in other stacks: about −0.25 V from a 1 nm cap, of which an unknown share reached the interface (Van Elshocht et al., Journal of Vacuum Science and Technology B 27, 209, 2009). No measured shift was compared for Ge.", "limits": "There is no silicon channel, gate metal or fixed charge, and the layer was put at the interface by hand. The potentials have no explicit long-range electrostatics. PET-MAD's energies favour large dipoles more than r²SCAN's do, so it probably exaggerates differences between layers. The slab's free faces can set its gap. The melt's height is fixed by an assumed volume for each oxide, which the added thickness mostly repeats.", "note": "This is one small glass. Its step scatters from glass to glass by 0.6 to 1.2 V, depending on the layer, so only the mean of many is a prediction. A state's shares are as our DFT code divides it among the atoms, and another division would give other shares.", "caution": "Some of these results are doubtful; see the notes after them.", "zero_of_the_shifts": "The blank only adds HfO₂ to HfO₂, which should shift nothing, yet its vacuum step lies 0.26 ± 0.05 V from that of the stack with no layer, for an unknown cause. So the zero of these shifts is unsure by about that much, and those from the blank were mostly more negative than the measured ones. This layer's mean shift is negative from the blank and positive from the stack with no layer, so the calculation doesn't show which way it moves a threshold.", "threshold_shift_of_all_cells_V": {"mean": -0.188, "standard_error": 0.068, "cells": 127, "mean_from_the_stack_with_no_layer": 0.074}, "r2SCAN": {"vacuum_step_hafnia_less_silica_eV": -1.5, "slab_gap_eV": 4.427, "highest_filled_state_shares": {"O": 0.95, "Si": 0.03, "Hf": 0.0, "Dy": 0.02, "Ge": 0.0}, "lowest_empty_state_shares": {"O": 0.6, "Si": 0.03, "Hf": 0.18, "Dy": 0.03, "Ge": 0.16}, "threshold_shift_V": 0.584, "largest_force_left_eV_per_angstrom": 0.069, "dopants": {"Dy": {"effective_coordination_number": 4.79, "oxygen_bond_angstrom": 2.245, "share_of_its_oxygens_on_Si": 0.5, "share_of_its_oxygens_on_Hf": 0.44}, "Ge": {"effective_coordination_number": 3.97, "oxygen_bond_angstrom": 1.761, "share_of_its_oxygens_on_Si": 0.31, "share_of_its_oxygens_on_Hf": 0.62}}, "Si_O_Si_bridges": 41, "oxygens_on_one_Si": 14, "O_O_bonds": 0}, "structure_from_the_learned_potentials": {"cell_angstrom": [10.5, 10.5, 30.0], "elements": "O O O O O O O O O O Si O O Si O Si O Si Si Si O O Si O Si Si O O O O O O O O O Si Si Si Si O O O O Si Si Si Si O O O O O O Si O Si Si Si O Si Si O O O Si O O O O O O O O O Hf O O Hf O O O O Hf Hf O Hf Hf O O O O O O O Hf Hf Hf O O O Hf O O O O Hf O O O O O Hf Hf O O O O Hf O O O Hf Hf O O Hf Hf O O O Hf O Hf O O Hf Hf O Hf O Hf O O O Dy O O O O O O O O O Ge Ge Dy O O O Dy O Dy Ge O Ge", "tags": "1111110101100110011011001100011111101000000011001010110101000101010000002122121222221111211211111221122111122212122222112121221122222111112122111111111111111111111111", "positions_angstrom": [[1.902, 5.197, 12.264], [3.744, 6.763, 13.434], [9.347, 9.943, 11.087], [1.181, 0.578, 10.52], [9.919, 5.072, 11.465], [0.029, 4.5, 13.984], [4.453, 9.65, 7.152], [7.895, 0.889, 12.886], [8.537, 1.467, 6.703], [8.333, 7.025, 10.994], [3.427, 5.735, 12.263], [7.376, 3.233, 5.39], [0.946, 4.693, 7.392], [3.905, 2.852, 12.574], [5.696, 0.049, 10.902], [6.876, 3.673, 9.314], [5.668, 2.308, 6.915], [3.762, 3.313, 15.329], [1.59, 2.142, 10.727], [7.638, 4.477, 6.431], [7.558, 4.625, 10.428], [6.975, 2.128, 9.798], [7.037, 1.801, 6.176], [3.736, 7.984, 9.211], [9.527, 4.486, 15.289], [10.372, 10.289, 9.923], [4.227, 7.091, 6.804], [0.634, 2.072, 6.984], [2.06, 8.692, 7.285], [10.213, 10.196, 13.498], [4.409, 4.395, 12.337], [3.832, 6.159, 10.769], [2.585, 3.592, 16.409], [0.669, 2.875, 11.859], [9.37, 6.006, 15.99], [10.15, 5.696, 7.416], [10.446, 0.214, 15.036], [1.544, 3.213, 7.721], [5.978, 0.838, 9.562], [6.539, 0.26, 5.798], [0.088, 8.867, 9.118], [5.784, 6.479, 8.781], [7.687, 3.846, 7.929], [4.573, 2.698, 8.041], [7.167, 7.457, 12.044], [4.857, 7.112, 9.989], [0.469, 8.68, 7.536], [9.09, 5.178, 6.291], [5.844, 7.771, 11.111], [5.279, 3.87, 8.956], [7.695, 8.871, 12.758], [10.352, 9.984, 6.76], [3.102, 2.199, 11.347], [8.845, 10.152, 12.598], [9.738, 0.863, 8.89], [0.511, 4.397, 12.438], [5.798, 6.813, 7.174], [8.875, 5.634, 10.394], [4.536, 1.378, 8.997], [9.944, 0.983, 7.29], [3.575, 8.362, 7.622], [6.774, 6.374, 13.184], [6.461, 5.6, 6.344], [3.0, 2.93, 13.918], [6.073, 9.755, 7.015], [5.341, 2.218, 12.935], [9.519, 5.755, 8.909], [6.605, 8.215, 6.863], [3.15, 3.108, 7.38], [6.627, 10.364, 8.431], [1.504, 2.949, 9.309], [10.481, 7.232, 7.019], [4.655, 1.209, 22.792], [2.8, 10.318, 20.995], [1.153, 7.93, 24.182], [1.15, 9.184, 22.599], [6.255, 0.518, 17.148], [6.401, 5.345, 23.082], [2.831, 2.472, 20.62], [1.155, 6.458, 22.794], [6.401, 3.97, 24.552], [8.149, 9.186, 22.599], [9.902, 5.347, 23.082], [4.654, 2.678, 24.184], [4.836, 7.449, 18.899], [1.257, 3.727, 20.463], [8.14, 8.835, 20.527], [9.925, 5.023, 20.962], [8.152, 6.461, 22.792], [6.409, 5.004, 20.886], [6.342, 2.495, 20.77], [1.155, 3.932, 22.602], [8.219, 4.913, 19.001], [6.437, 10.225, 21.026], [1.821, 8.929, 17.152], [1.231, 8.844, 20.473], [2.993, 0.95, 19.235], [2.904, 1.53, 24.609], [2.902, 3.971, 24.56], [4.636, 10.15, 19.207], [8.091, 3.61, 20.507], [9.898, 1.532, 24.609], [2.904, 6.782, 24.61], [4.8, 4.868, 18.85], [8.097, 3.967, 14.838], [6.37, 6.146, 19.064], [10.068, 2.514, 20.474], [6.402, 9.222, 24.557], [8.153, 1.214, 22.783], [4.652, 6.46, 22.79], [8.101, 1.956, 19.138], [9.9, 0.096, 23.083], [4.63, 3.632, 20.44], [6.401, 6.779, 24.609], [9.902, 6.782, 24.608], [4.658, 9.185, 22.597], [4.649, 3.933, 22.601], [2.902, 0.096, 23.082], [9.894, 7.728, 20.605], [5.031, 9.648, 14.955], [1.151, 1.208, 22.799], [4.718, 8.696, 20.512], [4.654, 7.93, 24.182], [3.224, 0.038, 17.052], [2.903, 9.223, 24.551], [8.152, 2.68, 24.178], [6.259, 0.952, 19.367], [9.84, 10.356, 20.758], [8.152, 3.938, 22.596], [6.407, 1.529, 24.606], [8.151, 7.93, 24.183], [9.901, 3.973, 24.553], [6.405, 0.093, 23.081], [9.868, 0.376, 17.916], [2.93, 5.001, 20.883], [8.14, 10.263, 16.943], [9.944, 6.171, 19.253], [7.993, 8.572, 15.953], [1.152, 2.681, 24.186], [6.448, 6.361, 16.812], [2.903, 5.343, 23.086], [9.897, 9.223, 24.554], [1.401, 2.199, 18.412], [3.072, 7.441, 16.697], [2.976, 6.24, 18.829], [4.651, 2.153, 18.911], [6.587, 7.613, 20.598], [4.76, 4.595, 15.133], [1.031, 1.389, 15.433], [8.984, 0.731, 15.482], [1.575, 9.988, 18.877], [1.048, 4.969, 18.904], [7.679, 9.873, 18.922], [8.389, 7.311, 18.389], [4.74, 0.346, 16.202], [8.072, 6.99, 16.633], [5.954, 0.1, 12.944], [10.235, 3.64, 16.499], [0.99, 7.579, 18.565], [0.501, 9.372, 15.805], [4.695, 7.007, 15.311], [2.874, 7.74, 20.551], [6.436, 4.229, 13.608], [9.666, 1.111, 19.453], [4.676, 2.015, 15.681], [1.13, 2.62, 16.708]]}, "structure_after_r2SCAN": {"cell_angstrom": [10.5, 10.5, 30.0], "elements": "O O O O O O O O O O Si O O Si O Si O Si Si Si O O Si O Si Si O O O O O O O O O Si Si Si Si O O O O Si Si Si Si O O O O O O Si O Si Si Si O Si Si O O O Si O O O O O O O O O Hf O O Hf O O O O Hf Hf O Hf Hf O O O O O O O Hf Hf Hf O O O Hf O O O O Hf O O O O O Hf Hf O O O O Hf O O O Hf Hf O O Hf Hf O O O Hf O Hf O O Hf Hf O Hf O Hf O O O Dy O O O O O O O O O Ge Ge Dy O O O Dy O Dy Ge O Ge", "tags": "1111110101100110011011001100011111101000000011001010110101000101010000002122121222221111211211111221122111122212122222112121221122222111112122111111111111111111111111", "positions_angstrom": [[1.936, 4.994, 12.108], [3.758, 6.484, 13.365], [9.149, 9.94, 10.959], [1.145, 0.482, 10.504], [9.917, 4.972, 11.482], [0.215, 4.287, 13.954], [4.453, 9.65, 7.152], [7.869, 0.692, 12.974], [8.537, 1.467, 6.703], [8.332, 6.943, 11.022], [3.452, 5.536, 12.14], [7.376, 3.233, 5.39], [0.946, 4.693, 7.392], [3.974, 2.678, 12.378], [5.718, -0.025, 10.867], [6.876, 3.673, 9.314], [5.668, 2.308, 6.915], [3.953, 2.69, 15.113], [1.575, 2.04, 10.661], [7.638, 4.477, 6.431], [7.57, 4.586, 10.446], [6.968, 2.128, 9.806], [7.037, 1.801, 6.176], [3.736, 7.984, 9.211], [9.725, 3.937, 15.204], [10.304, 10.259, 9.913], [4.227, 7.091, 6.804], [0.634, 2.072, 6.984], [2.06, 8.692, 7.285], [10.27, 9.853, 13.211], [4.455, 4.226, 12.195], [3.812, 6.05, 10.666], [2.834, 2.908, 16.29], [0.64, 2.718, 11.806], [9.603, 5.263, 16.249], [10.15, 5.696, 7.416], [10.645, -0.385, 14.776], [1.544, 3.213, 7.721], [5.978, 0.838, 9.562], [6.539, 0.26, 5.798], [0.088, 8.867, 9.118], [5.784, 6.479, 8.781], [7.687, 3.846, 7.929], [4.573, 2.698, 8.041], [7.13, 7.3, 12.056], [4.83, 7.069, 9.974], [0.469, 8.68, 7.536], [9.09, 5.178, 6.291], [5.798, 7.653, 11.157], [5.279, 3.87, 8.956], [7.655, 8.714, 12.748], [10.352, 9.984, 6.76], [3.111, 2.078, 11.181], [8.792, 9.977, 12.524], [9.738, 0.863, 8.89], [0.549, 4.238, 12.37], [5.798, 6.813, 7.174], [8.901, 5.577, 10.4], [4.536, 1.378, 8.997], [9.944, 0.983, 7.29], [3.575, 8.362, 7.622], [6.749, 6.176, 13.175], [6.461, 5.6, 6.344], [3.081, 2.581, 13.729], [6.073, 9.755, 7.015], [5.435, 2.069, 12.677], [9.519, 5.755, 8.909], [6.605, 8.215, 6.863], [3.15, 3.108, 7.38], [6.627, 10.364, 8.431], [1.504, 2.949, 9.309], [10.481, 7.232, 7.019], [4.753, 0.034, 22.415], [2.978, 9.137, 20.638], [1.251, 6.756, 23.805], [1.248, 8.009, 22.222], [6.334, -0.22, 16.849], [6.5, 4.171, 22.705], [2.929, 1.37, 20.346], [1.253, 5.284, 22.417], [6.499, 2.796, 24.175], [8.247, 8.011, 22.222], [10.0, 4.173, 22.705], [4.753, 1.504, 23.807], [4.931, 6.44, 18.496], [1.372, 2.666, 20.062], [8.198, 7.714, 20.105], [10.009, 3.903, 20.543], [8.25, 5.287, 22.415], [6.51, 3.913, 20.519], [6.462, 1.438, 20.414], [1.254, 2.758, 22.225], [8.283, 3.901, 18.605], [6.524, 9.113, 20.649], [1.806, 8.066, 16.817], [1.3, 7.714, 20.094], [3.095, -0.088, 18.945], [3.002, 0.356, 24.232], [3.0, 2.797, 24.183], [4.737, 9.12, 18.814], [8.207, 2.567, 20.107], [9.996, 0.358, 24.232], [3.003, 5.608, 24.233], [4.88, 3.853, 18.493], [8.278, 3.619, 14.644], [6.429, 5.123, 18.753], [10.179, 1.41, 20.148], [6.5, 8.048, 24.18], [8.251, 0.039, 22.406], [4.751, 5.286, 22.413], [8.222, 0.906, 18.733], [9.998, -1.078, 22.706], [4.711, 2.586, 20.074], [6.499, 5.605, 24.232], [10.001, 5.607, 24.231], [4.757, 8.01, 22.22], [4.748, 2.759, 22.224], [3.0, -1.078, 22.705], [10.002, 6.608, 20.261], [5.135, 8.956, 14.744], [1.25, 0.034, 22.422], [4.745, 7.643, 20.124], [4.752, 6.755, 23.805], [3.254, -0.752, 16.775], [3.001, 8.049, 24.174], [8.251, 1.506, 23.801], [6.345, -0.084, 19.065], [9.893, 9.226, 20.421], [8.251, 2.763, 22.219], [6.505, 0.354, 24.23], [8.25, 6.756, 23.806], [9.999, 2.799, 24.176], [6.503, -1.081, 22.704], [10.04, -0.686, 17.632], [3.027, 3.892, 20.509], [8.255, 9.568, 16.653], [10.026, 5.12, 18.828], [8.229, 7.824, 15.756], [1.251, 1.507, 23.809], [6.586, 5.614, 16.496], [3.002, 4.169, 22.71], [9.996, 8.049, 24.177], [1.566, 1.331, 18.131], [3.169, 6.701, 16.407], [3.07, 5.232, 18.284], [4.727, 1.131, 18.579], [6.6, 6.536, 20.3], [5.0, 3.917, 14.975], [1.284, 0.727, 15.18], [9.211, 0.112, 15.334], [1.657, 9.0, 18.597], [1.17, 3.989, 18.54], [7.772, 8.895, 18.545], [8.37, 6.41, 18.289], [4.775, -0.369, 15.995], [8.175, 6.278, 16.504], [5.901, -0.07, 12.917], [10.424, 2.872, 16.215], [0.993, 6.626, 18.132], [0.704, 8.686, 15.334], [4.928, 6.655, 15.088], [2.924, 6.606, 20.076], [6.589, 3.908, 13.425], [9.746, 0.014, 19.171], [4.699, 1.212, 15.218], [1.359, 1.918, 16.477]]}, "notes_on_the_results": {"known_limit": "Where our DFT code holds a lanthanide's 4f shell in the core, it uses pslibrary's PAW files with an added f projector. That projector was set by agreement with VASP, so a repeat in VASP isn't wholly independent. "}, "run_times": ["melt and quench of 2 cells with the learned potential PET-MAD, 64 runs (166 atoms): 1,964 to 5,375 s each on 4 vCPUs (AMD EPYC, Intel Xeon).", "r²SCAN relaxation in our DFT code, 128 runs (166 atoms): 105 to 1,311 s each on 16 vCPUs (AMD EPYC, Intel Xeon).", "HSE06 single point in our DFT code, 4 runs (166 atoms): 472 to 553 s each on 16 vCPUs (AMD EPYC)."]}